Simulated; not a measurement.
{"material": "amorphous SiO₂/largely crystalline HfO₂ with an oxide layer of 75% Ta and 25% Ce", "family": "dipole layers between amorphous silica and largely crystalline hafnia", "design": {"dopant": "Ce", "codopant": "Ta", "share": 75}, "added_cations_1e14_per_cm2": {"Ce": 1.81, "Ta": 5.44}, "method": "Learned potentials made this structure. NEP89 quenched the two films, and PET-MAD relaxed them, and then, with every mass set to 25 u, melted the middle of the stack at 5000 K, held it at 3200 K for 4.5 ps, cooled it to 1400 K in 9 ps and then to 100 K, and relaxed it. r²SCAN at 500 eV (PAW, Γ point, dipole correction) then relaxed it for up to 12 steps, towards 0.12 eV/Å. Atoms tagged 0 stayed where the potentials put them, and those tagged 2 moved as one body. The undoped stacks' and crystalline oxides' values were calculated beforehand in the DFT code, with the same PAW files. A threshold shift is the vacuum step of a blank, which is the same stack with a layer of HfO₂, less this stack's.", "check_against_measurements": "This method missed its check: for six elements, differences between mean shifts were 0.32 V off, where 0.25 was allowed and predicting no change gives 0.44. That supports a large change's direction, and not its size. The other quantities are unchecked. No measured shift was compared for Ce.", "limits": "There is no silicon channel, gate metal or fixed charge, and the layer was put at the interface by hand. The potentials have no explicit long-range electrostatics. PET-MAD's energies favour large dipoles more than r²SCAN's do, so it probably exaggerates differences between layers. The slab's free faces can set its gap. The melt's height is fixed by an assumed volume for each oxide, which the added thickness mostly repeats.", "note": "This is one small glass. Its step scatters from glass to glass by 0.6 to 1.2 V, depending on the layer, so only the mean of many is a prediction. A state's shares are as the DFT code divides it among the atoms, and another division would give other shares.", "zero_of_the_shifts": "The blank only adds HfO₂ to HfO₂, which should shift nothing, yet its vacuum step lies 0.26 ± 0.05 V from that of the stack with no layer, for an unknown cause. So the zero of these shifts is unsure by about that much, and those from the blank were mostly more negative than the measured ones.", "threshold_shift_of_all_cells_V": {"mean": -0.377, "standard_error": 0.063, "cells": 125, "mean_from_the_stack_with_no_layer": -0.113}, "r2SCAN": {"vacuum_step_hafnia_less_silica_eV": -1.236, "slab_gap_eV": 1.629, "highest_filled_state_shares": {"Si": 0.0, "O": 0.95, "Hf": 0.05, "Ta": 0.0, "Ce": 0.0}, "lowest_empty_state_shares": {"Si": 0.0, "O": 0.03, "Hf": 0.0, "Ta": 0.0, "Ce": 0.96}, "threshold_shift_V": -1.166, "largest_force_left_eV_per_angstrom": 0.078, "dopants": {"Ce": {"effective_coordination_number": 4.67, "oxygen_bond_angstrom": 2.224, "share_of_its_oxygens_on_Si": 0.25, "share_of_its_oxygens_on_Hf": 0.5}, "Ta": {"effective_coordination_number": 4.8, "oxygen_bond_angstrom": 1.922, "share_of_its_oxygens_on_Si": 0.19, "share_of_its_oxygens_on_Hf": 0.58}}, "Si_O_Si_bridges": 43, "oxygens_on_one_Si": 10, "O_O_bonds": 0}, "structure_from_the_learned_potentials": {"cell_angstrom": [10.5, 10.5, 30.0], "elements": "Si O O O O O Si Si Si O O Si O O O O Si O Si O O Si Si O O O Si O O Si O O Si Si O Si O Si O O Si Si Si O O O O O Si O O O O O O O O O Si O O O Si O Si O Si O O O Si O Hf Hf Hf O O O O O O O O O O O O Hf Hf Hf O O Hf Hf Hf O Hf Hf O Hf Hf O O O O O Hf O O O Hf Hf O Hf O O O Hf O Hf O O O O O O O O Hf O O O O O O Hf Hf Hf O Hf O O O O O Ta O O O O O Ce Ta O O Ta O O O Ta Ta O Ce Ta O O O O O O O", "tags": "111000101110100101011000000101000111100011001001010100101011011010010101222211222112211111121122212121211122111121112212211112222212212122211122111111111111111111111111111", "positions_angstrom": [[9.132, 5.297, 11.598], [9.274, 3.861, 12.259], [3.795, 2.424, 11.196], [1.648, 9.165, 5.786], [3.771, 7.743, 5.409], [7.476, 1.032, 6.05], [6.353, 3.407, 14.715], [8.667, 5.42, 8.463], [6.51, 6.021, 13.028], [1.569, 5.036, 14.025], [4.593, 4.851, 10.692], [5.131, 8.196, 6.196], [1.778, 9.43, 18.468], [7.151, 5.95, 8.343], [3.136, 3.356, 7.352], [10.467, 6.158, 12.003], [9.757, 3.975, 6.44], [6.765, 6.931, 14.351], [4.71, 3.02, 7.324], [10.386, 0.252, 10.317], [1.278, 7.398, 13.994], [0.182, 9.459, 6.402], [2.316, 7.725, 6.105], [6.136, 0.165, 8.072], [9.752, 8.157, 6.065], [8.655, 4.036, 7.629], [6.038, 0.501, 6.512], [2.056, 0.529, 11.639], [9.465, 2.635, 5.635], [1.294, 6.146, 12.875], [4.958, 1.707, 6.386], [1.26, 6.576, 5.686], [10.224, 6.617, 6.25], [3.569, 0.823, 11.251], [2.468, 3.994, 9.571], [4.018, 3.5, 10.025], [7.512, 2.238, 14.395], [5.891, 5.716, 7.354], [1.317, 1.88, 8.653], [0.708, 3.971, 7.157], [5.682, 0.045, 9.61], [4.059, 6.28, 11.258], [0.189, 0.71, 8.812], [9.818, 6.382, 7.822], [7.031, 9.017, 16.065], [0.458, 9.828, 7.978], [9.933, 0.17, 5.687], [9.077, 5.196, 9.992], [9.016, 1.282, 6.403], [2.631, 6.205, 12.005], [6.062, 6.858, 6.18], [10.163, 1.275, 12.713], [9.345, 1.273, 8.024], [4.539, 5.926, 8.245], [4.046, 0.234, 9.792], [2.402, 7.455, 7.715], [7.812, 6.089, 12.09], [9.585, 5.311, 5.512], [0.477, 0.253, 11.831], [3.74, 7.407, 10.12], [4.741, 8.423, 7.766], [4.523, 0.149, 12.403], [0.524, 8.866, 14.177], [5.104, 2.772, 8.868], [6.093, 10.32, 11.902], [5.697, 9.625, 5.689], [1.774, 3.389, 8.222], [9.666, 8.791, 15.043], [5.662, 4.224, 6.754], [6.228, 4.5, 13.521], [3.788, 7.325, 8.522], [6.034, 9.237, 10.614], [4.413, 4.531, 24.152], [7.913, 9.784, 24.17], [6.163, 1.867, 23.055], [7.913, 0.752, 22.777], [6.708, 4.047, 16.159], [7.867, 10.053, 18.604], [6.165, 8.49, 24.539], [4.414, 3.278, 22.567], [7.917, 8.533, 22.584], [7.755, 7.301, 19.196], [0.967, 1.696, 19.003], [6.161, 5.679, 24.584], [6.16, 0.433, 24.591], [9.714, 5.644, 17.193], [6.121, 2.085, 20.902], [2.711, 5.887, 19.339], [4.416, 8.676, 20.469], [6.036, 6.09, 19.262], [6.033, 7.382, 20.946], [4.413, 0.751, 22.77], [9.516, 6.265, 19.083], [0.934, 3.373, 20.415], [4.413, 9.786, 24.166], [0.913, 0.752, 22.77], [0.913, 4.533, 24.157], [7.912, 3.53, 20.451], [4.416, 8.531, 22.583], [2.808, 0.726, 19.276], [7.912, 4.531, 24.155], [6.114, 6.557, 17.18], [2.663, 0.436, 24.588], [1.435, 4.278, 18.686], [2.764, 0.82, 17.048], [2.685, 2.109, 20.879], [2.665, 7.121, 23.064], [9.66, 3.239, 24.53], [9.623, 2.158, 20.822], [7.675, 2.041, 19.048], [4.455, 3.457, 20.493], [0.993, 8.597, 20.388], [9.666, 8.492, 24.54], [8.028, 8.834, 20.424], [7.747, 4.798, 18.706], [0.954, 6.909, 19.226], [7.914, 6.007, 22.772], [9.662, 1.87, 23.059], [2.71, 7.354, 20.946], [9.665, 7.122, 23.065], [2.665, 5.68, 24.585], [4.194, 6.546, 14.986], [9.86, 9.941, 20.215], [4.428, 4.77, 18.946], [2.658, 9.88, 20.771], [2.664, 3.24, 24.522], [0.909, 3.279, 22.573], [9.664, 0.435, 24.591], [2.663, 1.868, 23.053], [7.913, 3.28, 22.57], [9.661, 7.501, 20.929], [9.663, 5.68, 24.585], [0.915, 6.004, 22.771], [2.149, 7.458, 16.654], [0.914, 8.53, 22.583], [9.452, 1.029, 18.934], [0.913, 9.786, 24.166], [6.164, 7.122, 23.063], [6.162, 3.238, 24.524], [9.433, 2.714, 13.835], [2.658, 4.627, 20.87], [2.717, 4.592, 16.488], [4.415, 6.004, 22.766], [2.663, 8.492, 24.537], [5.239, 6.703, 12.273], [2.574, 9.431, 16.713], [6.112, 0.907, 17.138], [9.855, 0.303, 17.04], [6.393, 1.032, 10.772], [5.036, 2.458, 14.789], [4.357, 9.072, 16.002], [1.334, 2.792, 16.835], [8.878, 9.255, 16.756], [9.562, 2.842, 17.539], [9.718, 4.659, 20.393], [8.543, 4.245, 16.828], [6.813, 10.123, 13.304], [0.553, 2.404, 15.076], [9.127, 4.294, 15.072], [6.075, 0.805, 19.093], [2.489, 6.04, 15.454], [9.675, 8.118, 17.851], [5.779, 0.51, 15.13], [5.729, 7.575, 15.78], [4.488, 10.014, 18.862], [4.48, 1.989, 19.033], [1.578, 9.686, 15.129], [4.3, 7.28, 19.005], [6.262, 9.946, 20.549], [0.368, 9.336, 12.647], [6.208, 4.644, 20.747]]}, "structure_after_r2SCAN": {"cell_angstrom": [10.5, 10.5, 30.0], "elements": "Si O O O O O Si Si Si O O Si O O O O Si O Si O O Si Si O O O Si O O Si O O Si Si O Si O Si O O Si Si Si O O O O O Si O O O O O O O O O Si O O O Si O Si O Si O O O Si O Hf Hf Hf O O O O O O O O O O O O Hf Hf Hf O O Hf Hf Hf O Hf Hf O Hf Hf O O O O O Hf O O O Hf Hf O Hf O O O Hf O Hf O O O O O O O O Hf O O O O O O Hf Hf Hf O Hf O O O O O Ta O O O O O Ce Ta O O Ta O O O Ta Ta O Ce Ta O O O O O O O", "tags": "111000101110100101011000000101000111100011001001010100101011011010010101222211222112211111121122212121211122111121112212211112222212212122211122111111111111111111111111111", "positions_angstrom": [[9.193, 5.293, 11.568], [9.322, 3.838, 12.195], [3.814, 2.446, 11.208], [1.648, 9.165, 5.786], [3.771, 7.743, 5.409], [7.476, 1.032, 6.05], [6.39, 3.47, 14.665], [8.667, 5.42, 8.463], [6.579, 6.074, 12.978], [1.639, 5.05, 14.035], [4.624, 4.857, 10.673], [5.131, 8.196, 6.196], [1.853, 9.531, 18.361], [7.151, 5.95, 8.343], [3.136, 3.356, 7.352], [10.534, 6.13, 11.989], [9.757, 3.975, 6.44], [6.863, 7.012, 14.274], [4.71, 3.02, 7.324], [10.409, 0.265, 10.32], [1.34, 7.414, 13.957], [0.182, 9.459, 6.402], [2.316, 7.725, 6.105], [6.136, 0.165, 8.072], [9.752, 8.157, 6.065], [8.655, 4.036, 7.629], [6.038, 0.501, 6.512], [2.095, 0.536, 11.663], [9.465, 2.635, 5.635], [1.354, 6.133, 12.866], [4.958, 1.707, 6.386], [1.26, 6.576, 5.686], [10.224, 6.617, 6.25], [3.603, 0.845, 11.269], [2.473, 3.993, 9.572], [4.027, 3.506, 10.022], [7.541, 2.292, 14.345], [5.891, 5.716, 7.354], [1.317, 1.88, 8.653], [0.708, 3.971, 7.157], [5.702, 0.065, 9.608], [4.109, 6.289, 11.241], [0.189, 0.71, 8.812], [9.818, 6.382, 7.822], [7.098, 9.123, 15.977], [0.458, 9.828, 7.978], [9.933, 0.17, 5.687], [9.123, 5.194, 9.971], [9.016, 1.282, 6.403], [2.698, 6.19, 12.01], [6.062, 6.858, 6.18], [10.199, 1.24, 12.733], [9.345, 1.273, 8.024], [4.539, 5.926, 8.245], [4.07, 0.254, 9.807], [2.402, 7.455, 7.715], [7.887, 6.105, 12.052], [9.585, 5.311, 5.512], [0.516, 0.244, 11.822], [3.749, 7.415, 10.116], [4.741, 8.423, 7.766], [4.592, 0.186, 12.407], [0.586, 8.883, 14.123], [5.104, 2.772, 8.868], [6.157, 10.347, 11.877], [5.697, 9.625, 5.689], [1.774, 3.389, 8.222], [9.734, 8.817, 14.987], [5.662, 4.224, 6.754], [6.278, 4.562, 13.474], [3.788, 7.325, 8.522], [6.071, 9.261, 10.603], [4.496, 4.634, 24.021], [7.996, 9.887, 24.039], [6.246, 1.97, 22.924], [7.996, 0.855, 22.647], [6.773, 4.122, 16.093], [7.949, 10.148, 18.5], [6.248, 8.592, 24.408], [4.497, 3.381, 22.436], [8.0, 8.636, 22.454], [7.838, 7.394, 19.083], [1.051, 1.799, 18.869], [6.244, 5.782, 24.454], [6.243, 0.536, 24.46], [9.771, 5.768, 17.056], [6.197, 2.17, 20.762], [2.797, 5.985, 19.199], [4.492, 8.768, 20.341], [6.123, 6.181, 19.155], [6.114, 7.481, 20.816], [4.496, 0.854, 22.639], [9.603, 6.36, 18.963], [1.012, 3.467, 20.294], [4.495, 9.888, 24.036], [0.996, 0.855, 22.64], [0.996, 4.636, 24.026], [8.001, 3.63, 20.328], [4.498, 8.634, 22.453], [2.879, 0.823, 19.169], [7.994, 4.634, 24.025], [6.241, 6.638, 17.072], [2.746, 0.538, 24.457], [1.484, 4.374, 18.566], [2.815, 0.926, 16.918], [2.763, 2.208, 20.752], [2.748, 7.224, 22.933], [9.742, 3.342, 24.4], [9.705, 2.255, 20.689], [7.761, 2.141, 18.926], [4.53, 3.557, 20.364], [1.072, 8.692, 20.26], [9.749, 8.595, 24.41], [8.117, 8.927, 20.306], [7.839, 4.889, 18.594], [1.04, 6.992, 19.114], [7.996, 6.11, 22.641], [9.745, 1.973, 22.928], [2.803, 7.45, 20.804], [9.747, 7.225, 22.934], [2.748, 5.783, 24.454], [4.292, 6.645, 14.91], [9.944, 10.043, 20.1], [4.519, 4.864, 18.828], [2.733, 9.979, 20.654], [2.747, 3.343, 24.392], [0.991, 3.382, 22.442], [9.747, 0.538, 24.461], [2.746, 1.971, 22.923], [7.995, 3.382, 22.439], [9.742, 7.601, 20.797], [9.746, 5.783, 24.454], [0.998, 6.107, 22.64], [2.24, 7.572, 16.577], [0.996, 8.633, 22.452], [9.536, 1.127, 18.818], [0.996, 9.889, 24.035], [6.247, 7.225, 22.933], [6.245, 3.34, 24.393], [9.47, 2.728, 13.786], [2.736, 4.727, 20.728], [2.816, 4.741, 16.475], [4.497, 6.107, 22.636], [2.746, 8.595, 24.406], [5.311, 6.743, 12.214], [2.651, 9.535, 16.607], [6.212, 1.0, 17.043], [9.909, 0.4, 16.914], [6.432, 1.058, 10.748], [5.069, 2.534, 14.74], [4.441, 9.177, 15.894], [1.434, 2.907, 16.726], [8.944, 9.341, 16.69], [9.661, 2.957, 17.427], [9.803, 4.752, 20.276], [8.62, 4.344, 16.723], [6.902, 10.16, 13.263], [0.618, 2.466, 14.999], [9.198, 4.361, 14.958], [6.153, 0.909, 19.004], [2.587, 6.151, 15.389], [9.78, 8.244, 17.801], [5.836, 0.581, 15.056], [5.822, 7.665, 15.692], [4.559, 10.115, 18.744], [4.545, 2.089, 18.907], [1.652, 9.754, 15.011], [4.392, 7.381, 18.865], [6.342, 10.043, 20.43], [0.407, 9.305, 12.582], [6.294, 4.734, 20.63]]}, "run_times": ["melt and quench of 2 cells with the learned potential PET-MAD, 64 runs (171 atoms): 2,213 to 5,624 s each on 4 vCPUs (AMD EPYC, Intel Xeon).", "r²SCAN relaxation, 128 runs (171 atoms): 453 to 12,162 s each on 16 vCPUs (AMD EPYC, Intel Xeon).", "HSE06 single point, 4 runs (171 atoms): 829 to 1,451 s each on 16 vCPUs (Intel Xeon)."]}